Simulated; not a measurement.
{"formula": "PtO2", "space_group": "R-3m", "property": "orbital make-up of the electronic states", "method": {"name": "r²SCAN+rVV10, with Löwdin's projections of the states", "program": "our DFT code", "known_error": "In our tests on 61 crystals, our DFT code and VASP agreed within 0.05 eV on a centre and 1 point on a share nine times in ten, but another choice of orbitals often changes a share by 10 to 60% of itself, and typically moves a centre by 0.1 eV, or by 0.3 for an early metal's d and 0.7 for a metal's p."}, "notes": ["Our DFT code projects the states on free atoms' orbitals, made orthogonal by Löwdin's method, and our own script averages over energy, so counts and shares are approximate.", "A shell's centre is the mean energy of the middle 80% of its filled states, over all its element's atoms, and its marks are the means around their 10% and 90% points. Its count includes its share of the bonds, so a formally empty shell has one too.", "What a shell has below the lowest energy that is counted, as in the 2s bands of N, O and F, is left out, so its count can be short.", "Energies are from the valence-band top, and states are counted down to −12 eV. A shell may have gaps between its marks, so its centre is a mean and needn't be a level. Weight in a distant band can pull a mark far out, and the centre too.", "The shares of the highest filled and the lowest empty state are means over any states that are degenerate with them. Those within 0.3 eV can differ, since a flatter band nearby can outweigh that state.", "The rest of the states lies in shells that aren't named, such as most elements' outer s, or in no orbital, as between the atoms. Most metals' empty p shells aren't projected on, so their neighbours' counts and shares take in part of that weight.", "These states are calculated without spin–orbit coupling, which would split Pt 5d.", "The remaining notes are on the crystal's structure and ground state.", "In our tests on compounds of Rh, Ir, Pd, Pt or Au with oxygen or a halogen, the gap in r²SCAN+rVV10 was typically 30 to 50% narrower than HSE06's, which may itself be too wide."], "values": {"filled_shells": {"Pt 5d": {"electrons_per_atom": 7.6, "centre_eV": -3.83, "lower_mark_eV": -7.4, "upper_mark_eV": -1.0}, "O 2p": {"electrons_per_atom": 4.8, "centre_eV": -4.33, "lower_mark_eV": -7.4, "upper_mark_eV": -1.1}}, "shares_within_0.3_eV_of_the_valence_band_top_percent": {"Pt 5d": 46, "O 2p": 46, "the rest": 8}, "shares_within_0.3_eV_of_the_conduction_band_bottom_percent": {"Pt 5d": 52, "O 2p": 37, "the rest": 11}, "shares_of_the_highest_filled_state_percent": {"O 2p": 45, "Pt 5d": 45, "the rest": 10}, "shares_of_the_lowest_empty_state_percent": {"Pt 5d": 53, "O 2p": 35, "the rest": 12}}, "structure": {"cell": {"a": 3.109, "c": 14.504}, "sites": [["Pt", "3a", 0, 0, 0], ["O", "6c", 0, 0, 0.3983]], "relaxed_in": "r²SCAN+rVV10", "starting_structure": "a calculated one from the Alexandria database"}, "ground_state": {"method": "r²SCAN+rVV10", "program": "our DFT code", "energy_above_hull_meV_per_atom": 116, "magnetic_order": "none"}, "notes_on_the_results": {"notes": ["The remaining notes are on the crystal's structure and ground state.", "The crystal lies 116 meV per atom above another structure of this formula, a measured one (COD 1530633) in space group Pnnm."]}, "run_times": {"this_property": ["Our DFT code, r²SCAN+rVV10 single point with density of states (3 atoms, 10×10×10 k-mesh, 21×21×21 k-mesh for the density of states): 8 s on 4 vCPUs (AMD EPYC)."]}}